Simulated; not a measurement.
{"formula": "C28H28O2P2", "space_group": "P-1", "property": "relaxed structure and formation energy", "method": {"name": "r²SCAN+rVV10", "program": "dft", "known_error": "On molecular and organic crystals with hydrogen in our tests, none with a Hubbard U, it put 14 formation energies 0.1 eV per atom below their measured enthalpies, and made volumes 5% too small, on average. Its competing phases and elements may have used any of our builds. Put on one zero, their energies agreed within 0.13 meV per atom in nine of ten, but about one magnetic run in fifty ended in another state."}, "notes": ["The hull is built from a list of measured and predicted phases of these elements, in the same method. Most of those were relaxed by a learned potential and then loosely by DFT, which in a few left the potential's cell as it was.", "The formation energy leaves out zero-point energy, which matters with so much hydrogen.", "The cohesive energy is relative to free atoms, and not to free molecules.", "An organic compound can lie far above the hull and still keep, since its bonds change only over high barriers.", "The groups are judged by their atoms' distances, and leave out bonds to metals.", "A label such as C1 counts that element's sites, in the structure's order.", "The formation energy is relative to graphite, H₂ molecules, black P (measured enthalpies usually start from red P or else from white P, which lies higher) and O₂ molecules.", "Our list of phases has no other structure of this formula, so none was compared.", "In a crystal of molecules, the gap in r²SCAN+rVV10 was typically 35 to 45% narrower than by G₀W₀ in our tests."], "structure": {"cell": {"a": 5.741, "b": 8.686, "c": 12.201, "alpha": 100.1, "beta": 103.27, "gamma": 104.79}, "sites": [["C", "2i", 0.0263, 0.2645, 0.1308], ["C", "2i", 0.0461, 0.4478, 0.4581], ["C", "2i", 0.0646, 0.6968, 0.9732], ["C", "2i", 0.079, 0.1854, 0.7473], ["C", "2i", 0.0925, 0.7352, 0.5659], ["C", "2i", 0.1382, 0.8049, 0.8104], ["C", "2i", 0.166, 0.0664, 0.6912], ["C", "2i", 0.1916, 0.3511, 0.7575], ["C", "2i", 0.3221, 0.7296, 0.02], ["C", "2i", 0.3681, 0.1153, 0.6461], ["C", "2i", 0.3967, 0.8361, 0.8568], ["C", "2i", 0.3885, 0.3989, 0.7095], ["C", "2i", 0.4768, 0.2812, 0.6544], ["C", "2i", 0.4871, 0.7996, 0.9618], ["H", "2i", 0.0187, 0.4857, 0.3763], ["H", "2i", 0.0492, 0.7798, 0.4873], ["H", "2i", 0.0659, 0.3589, 0.9827], ["H", "2i", 0.0799, 0.8531, 0.2189], ["H", "2i", 0.1241, 0.4433, 0.8011], ["H", "2i", 0.2257, 0.2872, 0.1675], ["H", "2i", 0.2486, 0.4705, 0.493], ["H", "2i", 0.2968, 0.7587, 0.5953], ["H", "2i", 0.3121, 0.1711, -0.0001], ["H", "2i", 0.395, 0.7018, 0.1019], ["H", "2i", 0.372, 0.6823, 0.3839], ["H", "2i", 0.441, 0.0251, 0.6041], ["H", "2i", 0.4698, 0.5275, 0.7128], ["H", "2i", 0.5269, 0.8894, 0.8115], ["P", "2i", -0.0018, 0.1468, 0.3236], ["O", "2i", 0.2753, 0.1789, 0.3444]], "relaxed_in": "r²SCAN+rVV10", "before_relaxation": {"source": "a measured one from the Crystallography Open Database", "space_group": "P-1", "cell": {"a": 5.826, "b": 8.862, "c": 12.517, "alpha": 100.29, "beta": 102.67, "gamma": 104.22}, "sites": [["C", "2i", 0.0301, 0.2678, 0.1383], ["C", "2i", 0.0457, 0.4493, 0.4585], ["C", "2i", 0.0605, 0.6982, 0.9635], ["C", "2i", 0.0728, 0.1703, 0.7448], ["C", "2i", 0.087, 0.7297, 0.5663], ["C", "2i", 0.1282, 0.8002, 0.804], ["C", "2i", 0.1561, 0.0544, 0.6885], ["C", "2i", 0.1853, 0.3316, 0.7583], ["C", "2i", 0.3071, 0.7322, 0.0084], ["C", "2i", 0.3549, 0.104, 0.6467], ["C", "2i", 0.3782, 0.8319, 0.8502], ["C", "2i", 0.3798, 0.3784, 0.715], ["C", "2i", 0.4647, 0.2656, 0.6595], ["C", "2i", 0.4647, 0.7987, 0.9522], ["H", "2i", 0.023, 0.483, 0.39], ["H", "2i", 0.043, 0.766, 0.5], ["H", "2i", 0.049, 0.346, 0.997], ["H", "2i", 0.058, 0.862, 0.226], ["H", "2i", 0.127, 0.415, 0.798], ["H", "2i", 0.201, 0.282, 0.172], ["H", "2i", 0.224, 0.47, 0.488], ["H", "2i", 0.26, 0.747, 0.591], ["H", "2i", 0.368, 0.173, 0.017], ["H", "2i", 0.373, 0.716, 0.077], ["H", "2i", 0.414, 0.706, 0.373], ["H", "2i", 0.417, 0.031, 0.611], ["H", "2i", 0.45, 0.485, 0.72], ["H", "2i", 0.487, 0.879, 0.812], ["P", "2i", 0.0041, 0.154, 0.327], ["O", "2i", 0.2736, 0.1842, 0.3476]]}}, "values": {"formation_energy_eV_per_atom": -0.126, "energy_above_hull_meV_per_atom": 129, "cohesive_energy_eV_per_atom": 5.03, "band_gap_eV": 4.28, "gap_is_direct": false, "least_direct_gap_eV": 4.3, "density_g_per_cm3": 1.37, "volume_Å3_per_atom": 9.24, "magnetic_order": "none", "covalent_groups_of_non_metals_per_formula_unit": {"C28H28O2P2": 1}, "dimensions_of_bonding": 0, "is_polar": false, "nearest_neighbours_Å": {"C–H": 1.08, "C–C": 1.39, "P–O": 1.5}, "neighbours": {"C1, C3, C4, C8, C9, C10, C11, C12, C13 and C14": "1 H at 1.08 to 1.09 Å and 2 C at 1.39 to 1.40 Å (C–C–C 120 to 121°)", "C2": "2 H at 1.09 Å (107° apart) and 2 C at 1.52 and 1.53 Å (C–C–C 112°)", "C5": "2 H at 1.10 Å (108° apart), 1 C at 1.53 Å and 1 P at 1.80 Å (C–C–P 111°)", "C6 and C7": "2 C at 1.39 to 1.40 Å (120° apart) and 1 P at 1.81 Å", "H1, H2, H3, H4, H5, H6, H7, H8, H9, H10, H11, H12, H13 and H14": "1 C at 1.08 to 1.10 Å", "P": "1 O at 1.50 Å and 3 C (1 at 1.80 and 2 at 1.81 Å)", "O": "1 P at 1.50 Å"}, "lowest_mixture_of_other_formulas": [{"formula": "CH4", "space_group": "I-43m", "share_of_atoms": 0.417, "formation_energy_eV_per_atom": -0.258, "structure_is_from": "the Materials Project"}, {"formula": "C", "share_of_atoms": 0.339}, {"formula": "C4H12P2O3", "space_group": "C2/c", "share_of_atoms": 0.233, "formation_energy_eV_per_atom": -0.635, "structure_is_from": "OQMD"}, {"formula": "P", "share_of_atoms": 0.011}], "energy_above_that_mixture_meV_per_atom": 129}, "measured": ["Measured at an unlisted temperature: a = 5.826 Å, b = 8.862 Å, c = 12.517 Å, α = 100.29°, β = 102.67° and γ = 104.22° (Fontes et al., Acta Crystallographica C, 1991; COD 2000160). The relaxed volume is 6.4% smaller. In the measured cell, the relaxed fractional coordinates put every atom but H within 0.21 Å of its measured place, and every H within 0.40 Å. A measured place of H is often rough, above all where it was found with X-rays, which hardly see H and put it too near the atom that it is bonded to."], "notes_on_the_results": {"notes": ["DFT reaches this structure both by itself and after a learned potential has taken the relaxation's first steps. No distortion of lower symmetry was looked for, except any that an order of spins or orbitals brings, so the crystal may be unstable against one.", "Its volume ends 6% smaller than in the measured structure from which it began. The calculation leaves out thermal and zero-point expansion.", "The strongest bonds, judged by their lengths, form separate C₂₈H₂₈P₂O₂ groups, and the shortest contact between those is H–H at 2.09 Å. Between atoms other than H it is C–C at 3.34 Å.", "No moments survive from a start with parallel spins.", "The band gap is indirect, from a point near k = (0.48, −0.4, 0.29) to a point near k = (−0.42, 0.33, 0.18). At their nearest, the two edges' k-points lie 0.22 Å⁻¹ apart. The least direct gap lies at the zone-boundary point k = (−0.5, 0.5, 0.5). Here k is in the reciprocal axes of the conventional cell."]}, "run_times": {"relaxation_and_ground_state": ["The learned potential PET-MAD, first guess at the structure, which DFT may not use (60 atoms): 31 s on 4 vCPUs (Intel Xeon).", "r²SCAN+rVV10 single point, 2 runs (60 atoms, 24 k-points, spin-polarised): 14 to 16 s each on 16 vCPUs (AMD EPYC).", "r²SCAN+rVV10 relaxation, 3 runs (60 atoms): from 18 s (12 k-points, 10 steps) to 35 s (24 k-points, 12 steps) on 16 vCPUs (AMD EPYC), summing to 75 s.", "r²SCAN+rVV10 single point with band energies, 3 runs (60 atoms, 24 k-points): from 10 s (bands at 15 k-points) to 21 s (bands at 110 k-points) on 16 vCPUs (AMD EPYC), summing to 47 s.", "Together these used 43 vCPU-minutes."]}}